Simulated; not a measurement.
{"formula": "SrAuP", "space_group": "P6_3/mmc", "property": "band gap", "method": {"name": "HSE06, without phonons or spin–orbit coupling, but for the values that name the coupling", "program": "dft", "known_error": "In our tests HSE06 closed several narrow gaps, of up to 0.3 eV, and an optical one of 0.75 eV. A zero can also be false where the real crystal has a lower symmetry."}, "values": {"band_gap_eV": 0.0, "band_gap_with_spin_orbit_eV": 0.0}, "structure": {"cell": {"a": 4.344, "c": 8.491}, "sites": [["Sr", "2a", 0, 0, 0], ["Au", "2c", "1/3", "2/3", 0.25], ["P", "2d", "1/3", "2/3", 0.75]], "relaxed_in": "r²SCAN", "starting_structure": "a calculated one from the Materials Project"}, "ground_state": {"method": "r²SCAN", "program": "dft", "energy_above_hull_meV_per_atom": 0, "band_gap_eV": 0.0, "band_gap_with_spin_orbit_eV": 0.0, "magnetic_order": "none"}, "notes_on_the_results": {"notes": ["The valence and conduction bands overlap, by at least 0.12 eV.", "When HSE06 is made self-consistent with spin–orbit coupling, any gap is still under 0.05 eV."]}, "run_times": {"this_property": ["HSE06 single point with band energies (6 atoms, 144 k-points, bands at 4 k-points): 28 s on 16 vCPUs (AMD EPYC).", "HSE06+SOC single point with band energies (6 atoms, 144 k-points, bands at 1 k-point): 86 s on 16 vCPUs (AMD EPYC).", "Together these used 30 vCPU-minutes."]}}